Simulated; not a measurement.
{"formula": "GaAlAsP", "space_group": "R3m", "property": "shifts of the vibrations at Γ with pressure", "method": {"name": "harmonic modes at Γ, from force constants by perturbation theory in r²SCAN, in cells with 2% less and more volume, with the shape and atoms relaxed", "program": "The DFT code, with our own scripts for the modes and their slopes", "known_error": "In our tests on 14 insulators without moments, half of 62 measured slopes, all under 10 cm⁻¹ per GPa, were met within 0.4, and nine in ten within 1.1."}, "notes": ["A Grüneisen parameter is −d ln ν/d ln V, and a slope is that times the frequency over the bulk modulus, both at zero pressure and 0 K.", "In our tests, two codes' Grüneisen parameters differed by up to 0.15 for lines above 170 cm⁻¹, and mostly by up to 0.4 for those from 90 to 150, and none under 90 was compared. For a line near 90 cm⁻¹ that pressure softens fast, they were −5.9 and −4.4.", "Polar modes are taken at their transverse frequencies.", "The remaining notes are on the crystal's structure and ground state.", "The gap in r²SCAN is typically 20 to 30% too narrow, by our tests."], "structure": {"cell": {"a": 3.937, "c": 19.294}, "sites": [["Ga", "3a", 0, 0, 0], ["Al", "3a", 0, 0, 0.4957], ["As", "3a", 0, 0, 0.8729], ["P", "3a", 0, 0, 0.3728]], "relaxed_in": "r²SCAN", "starting_structure": "a calculated one from the Alexandria database"}, "values": {"highest_mode_slope_cm-1_per_GPa": 6.8, "highest_mode_gruneisen_parameter": 1.3, "least_gruneisen_parameter_of_modes_from_50_cm-1": -1.1, "modes": [{"frequency_cm-1": 80, "symmetry": "E", "allowed_in": "Raman and infrared", "gruneisen_parameter": -1.1, "slope_cm-1_per_GPa": -1.1, "kinetic_energy_and_motion": "Ga 38%, As 37%"}, {"frequency_cm-1": 247, "symmetry": "A1", "allowed_in": "Raman and infrared", "gruneisen_parameter": 1.46, "slope_cm-1_per_GPa": 4.5, "kinetic_energy_and_motion": "Ga 51%, As 48%"}, {"frequency_cm-1": 284, "symmetry": "A1", "allowed_in": "Raman and infrared", "gruneisen_parameter": 0.48, "slope_cm-1_per_GPa": 1.7, "kinetic_energy_and_motion": "P 43%, Al 29%"}, {"frequency_cm-1": 333, "symmetry": "E", "allowed_in": "Raman and infrared", "gruneisen_parameter": 1.48, "slope_cm-1_per_GPa": 6.1, "kinetic_energy_and_motion": "P 69%, Ga 27%; stretches Ga–P"}, {"frequency_cm-1": 374, "symmetry": "E", "allowed_in": "Raman and infrared", "gruneisen_parameter": 1.13, "slope_cm-1_per_GPa": 5.2, "kinetic_energy_and_motion": "Al 72%, As 24%"}, {"frequency_cm-1": 426, "symmetry": "A1", "allowed_in": "Raman and infrared", "gruneisen_parameter": 1.3, "slope_cm-1_per_GPa": 6.8, "kinetic_energy_and_motion": "Al 58%, P 41%; stretches Al–P"}], "bulk_modulus_GPa": 81, "percent_change_of_axes_for_1_percent_of_volume": {"a": 0.34, "c": 0.33}}, "ground_state": {"method": "r²SCAN", "program": "dft", "energy_above_hull_meV_per_atom": 32, "magnetic_order": "none"}, "notes_on_the_results": {"notes": ["A separate calculation of its harmonic spectrum, by frozen waves, found no imaginary mode at its own wavevectors."]}, "run_times": {"this_property": ["r²SCAN relaxation in a fixed cell, 5 runs (4 atoms, 500 k-points): from 9 s (1 step) to 19 s (4 steps) on 4 vCPUs (AMD EPYC), summing to 63 s.", "r²SCAN DFPT Γ-point phonons with their ground state, 3 runs (4 atoms, 196 k-points): 17 to 19 s each on 4 vCPUs (AMD EPYC), summing to 55 s.", "Together these used 7.9 vCPU-minutes."]}}